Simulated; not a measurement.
{"formula": "Ba2Au5Ga", "space_group": "I4mm", "property": "electric field gradients and quadrupole couplings", "method": {"name": "r²SCAN", "program": "dft", "known_error": "These runs use's own PAW data, which differ from the ground state's."}, "notes": ["The gradients are for atoms at rest. Vzz is the tensor's principal value of largest size. A coupling is the size of eQVzz/h, for the isotope's tabulated quadrupole moment Q (Stone, IAEA, INDC(NDS)-0833, 2021). A site's number counts its element's sites in the structure's order.", "Spin–orbit coupling is left out, which can move the gradients at and beside Au. In our tests it moved some heavy elements' by next to nothing, and Bi's in Bi₂Se₃ by over half."], "caution": "Some of these results are doubtful; see the notes after them.", "structure": {"cell": {"a": 6.622, "c": 9.877}, "sites": [["Ba", "4b", 0, 0.5, 0], ["Au", "2a", 0, 0, 0.0751], ["Au", "8c", 0.2313, 0.2313, 0.2547], ["Ga", "2a", 0, 0, 0.8169]], "relaxed_in": "r²SCAN", "starting_structure": "a calculated one from the Alexandria database"}, "values": {"sites": {"Ba": {"Vzz_1e21_V_per_m2": 10.6, "asymmetry": 0.15, "isotope": "137Ba", "quadrupole_coupling_size_MHz": 60.6, "highest_NQR_line_MHz": 30.4}, "Au1": {"Vzz_1e21_V_per_m2": -19.6, "asymmetry": 0.0, "Vzz_axis": "along c (towards a neighbouring Ga)", "isotope": "197Au", "quadrupole_coupling_size_MHz": 259, "highest_NQR_line_MHz": 129}, "Au2": {"Vzz_1e21_V_per_m2": -26.6, "asymmetry": 0.63, "Vzz_axis": "towards a neighbouring Ga", "isotope": "197Au", "quadrupole_coupling_size_MHz": 352, "highest_NQR_line_MHz": 187}, "Ga": {"Vzz_1e21_V_per_m2": 2.64, "asymmetry": 0.0, "isotope": "69Ga", "quadrupole_coupling_size_MHz": 10.9, "highest_NQR_line_MHz": 5.46}}}, "ground_state": {"method": "r²SCAN", "program": "dft", "energy_above_hull_meV_per_atom": 84, "magnetic_order": "none"}, "notes_on_the_results": {"notes": ["By Löwdin's projections in the DFT code, Au1's d orbitals hold 9.68 electrons, and dxy + dx²−y² − (dxz + dyz)/2 − dz² is +0.04, with z along the axis of Vzz; Au2's d orbitals hold 9.72 electrons, and dxy + dx²−y² − (dxz + dyz)/2 − dz² is +0.05, with z along the axis of Vzz. These counts move charge from anions to cations, so they compare only between sites with like neighbours, and to about 0.03 electron. A positive imbalance makes Vzz more positive, but uneven p orbitals, which aren't counted, often outweigh it.", "The gradient at Au1 and Au2 is less sure than the known error says. Those of linear gold(I) were 11 to 38% too small, and those of square-planar gold(III) up to 1.9 mm/s off, most of all where the measured one is near zero.", "At Ba and Ga, a coarser mesh of k-points may change the gradient by up to a quarter, or by 0.04 × 10²¹ V/m² where it is small."]}, "run_times": {"this_property": ["r²SCAN single point with electric field gradients (8 atoms, 2,025 k-points): 2.4 min on 4 vCPUs (Intel Xeon).", "r²SCAN single point with electric field gradients on a coarser k-mesh as a check (8 atoms, 10×10×10 k-mesh): 54 s on 4 vCPUs (Intel Xeon).", "r²SCAN single point (8 atoms, 432 k-points): 35 s on 4 vCPUs (AMD EPYC).", "Together these used 15 vCPU-minutes."]}}